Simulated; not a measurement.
{"formula": "Ag2ZnSnTe4", "space_group": "I-42m", "property": "orbital make-up of the electronic states", "method": {"name": "r²SCAN+rVV10, with Löwdin's projections of the states", "program": "our DFT code", "known_error": "In our tests on 61 crystals, our DFT code and VASP agreed within 0.05 eV on a centre and 1 point on a share nine times in ten, but another choice of orbitals often changes a share by 10 to 60% of itself, and typically moves a centre by 0.1 eV, or by 0.3 for an early metal's d and 0.7 for a metal's p."}, "notes": ["Our DFT code projects the states on free atoms' orbitals, made orthogonal by Löwdin's method, and our own script averages over energy, so counts and shares are approximate.", "A shell's centre is the mean energy of the middle 80% of its filled states, over all its element's atoms, and its marks are the means around their 10% and 90% points. Its count includes its share of the bonds, so a formally empty shell has one too.", "In our tests against measurement (in arXiv:1505.05245 and arXiv:2007.11150), r²SCAN put the d states of Zn and Cd 1.6 to 3.2 eV too high.", "Energies are from the Fermi level, and states are counted down to −12 eV, or −17 for Zn 3d, Sn 5s, Sn 5p, Te 5s and Te 5p. A shell may have gaps between its marks, so its centre is a mean and needn't be a level. Weight in a distant band can pull a mark far out, and the centre too.", "Densities of states are of both spins, and are converged to about 5%, except beside narrow peaks and in dips. Those at the Fermi level are averaged over about 0.1 eV, so beside a steep edge they take in its tail.", "The rest of the states lies in shells that aren't named, such as most elements' outer s, or in no orbital, as between the atoms. Most metals' empty p shells aren't projected on, so their neighbours' counts and shares take in part of that weight.", "These states are calculated without spin–orbit coupling, which would split Sn 5p and Te 5p.", "The remaining notes are on the crystal's structure and ground state.", "r²SCAN+rVV10 puts Cu's and Ag's filled d levels too high, so such a compound's gap is typically 0.6 to 1.1 eV too narrow, and can close."], "structure": {"cell": {"a": 6.231, "c": 13.017}, "sites": [["Ag", "4d", 0, 0.5, 0.25], ["Zn", "2a", 0, 0, 0], ["Sn", "2b", 0, 0, 0.5], ["Te", "8i", 0.2593, 0.2593, 0.3765]], "relaxed_in": "r²SCAN+rVV10", "starting_structure": "a guess, made by putting other elements into a structure that a learned potential had relaxed, and scaling its cell"}, "values": {"filled_shells": {"Ag 4d": {"electrons_per_atom": 9.9, "centre_eV": -4.14, "lower_mark_eV": -4.8, "upper_mark_eV": -2.4}, "Zn 3d": {"electrons_per_atom": 10.0, "centre_eV": -7.39, "lower_mark_eV": -7.6, "upper_mark_eV": -7.2}, "Sn 5s": {"electrons_per_atom": 1.4, "centre_eV": -8.4, "lower_mark_eV": -12.3, "upper_mark_eV": -5.7}, "Sn 5p": {"electrons_per_atom": 2.2, "centre_eV": null, "lower_mark_eV": null, "upper_mark_eV": -2.2}, "Te 5s": {"electrons_per_atom": 1.8, "centre_eV": -11.57, "lower_mark_eV": -12.3, "upper_mark_eV": -7.7}, "Te 5p": {"electrons_per_atom": 4.6, "centre_eV": -2.9, "lower_mark_eV": -5.4, "upper_mark_eV": -0.8}}, "states_at_the_fermi_level_per_eV_per_atom": 0.011, "mean_states_per_eV_per_atom_in_ranges_from_the_fermi_level": {"−1.5 to 0 eV": 0.46, "−0.3 to 0 eV": 0.11, "0 to 0.3 eV": 0.012, "0 to 1.5 eV": 0.17}, "shares_at_the_fermi_level_percent": {"Te 5p": 80, "Ag 4d": 15, "Sn 5s": 1, "Zn 3d": 1, "the rest": 3}, "states_at_the_fermi_level_per_eV_per_atom_of_its_element": {"Ag 4d": 0.007, "Zn 3d": 0.001, "Sn 5s": 0.001, "Sn 5p": 0.0, "Te 5s": 0.0, "Te 5p": 0.018}}, "ground_state": {"method": "r²SCAN+rVV10", "program": "our DFT code", "energy_above_hull_meV_per_atom": 37, "magnetic_order": "none"}, "notes_on_the_results": {"notes": ["Part of Sn 5p lies far down, among the s bands, which pull its lower mark down to −11.6 eV, and can pull its centre too, which comes out at −4.71 eV, so neither is given as a value.", "Within 1.5 eV of the Fermi level the density of states, per eV and atom and averaged over about 0.1 eV, is highest (0.61) at −0.60 eV. Within 1.5 eV of the Fermi level it is lowest (0.006) at +0.10 eV."]}, "run_times": {"this_property": ["Our DFT code, r²SCAN+rVV10 single point with density of states (8 atoms, 7×7×7 k-mesh, 12×12×12 k-mesh for the density of states): 43 s on 16 vCPUs (AMD EPYC)."]}}